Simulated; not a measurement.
{"formula": "Na2EuMgSb2", "space_group": "Pmc2_1", "property": "Mössbauer parameters", "of": {"nucleus": "151Eu"}, "method": {"name": "r²SCAN+rVV10", "program": "dft", "known_error": "In our tests its isomer shifts missed 26 measured ones by 1.3 mm/s on average, of a range of 14."}, "notes": ["The parameters are for atoms at rest. Velocities are for the γ ray of 21.54 keV. The coupling is eQVzz, for the ground level's tabulated quadrupole moment Q of +903 mb (Stone, IAEA, INDC(NDS)-0833, 2021).", "The isomer shift is against EuF₃, from the density at the nucleus by a straight line that is fitted to the measured shifts of 26 sites. It spreads the shifts of Eu(II) about half as widely again as they are measured. For Eu(III) it has held only in oxides and a fluoride. Beside Cl and Br, r²SCAN left that ion partly divalent, and its shift 4 mm/s too low. We haven't compared this nucleus's calculated couplings with measured ones.", "Spin–orbit coupling is left out, which can move the gradients at and beside Eu and Sb. In our tests it moved some heavy elements' by next to nothing, and Bi's in Bi₂Se₃ by over half.", "The gradients are those of the magnetic state, whose order, uneven filling of the orbitals or slight distortion can give a site a gradient or an asymmetry that the structure's symmetry forbids.", "The remaining notes are on the crystal's structure and ground state.", "r²SCAN can make the volume of a compound of divalent Eu 5% too small.", "r²SCAN puts europium's filled 4f states too high, so the real gap may be much wider than r²SCAN's.", "The ground state's two gaps alone don't show whether spin–orbit coupling has inverted the bands.", "r²SCAN+rVV10 can choose the wrong magnetic order, or give one to a crystal that really has none."], "caution": "The crystal's structure or ground state is in some doubt; see the notes after the results.", "values": {"sites": {"Eu": {"isomer_shift_mm_per_s": -10.9, "quadrupole_coupling_mm_per_s": 7.7, "Vzz_1e21_V_per_m2": 6.12, "asymmetry": 0.43, "Vzz_axis": "at 28° to its shortest bond (to Sb)"}}}, "structure": {"cell": {"a": 4.769, "b": 9.04, "c": 7.904}, "sites": [["Na", "2a", 0, 0.1628, 0], ["Na", "2b", 0.5, 0.0823, 0.3214], ["Eu", "2a", 0, 0.4453, 0.3578], ["Mg", "2b", 0.5, 0.3126, 0.7016], ["Sb", "2a", 0, 0.1634, 0.6074], ["Sb", "2b", 0.5, 0.3779, 0.0727]], "relaxed_in": "r²SCAN+rVV10", "starting_structure": "a guess, made by putting other elements into another crystal's structure, and relaxing or resizing it with learned potentials"}, "ground_state": {"method": "r²SCAN+rVV10", "program": "dft", "energy_above_hull_meV_per_atom": 0, "magnetic_order": "ferromagnetic", "kind_of_order_is_decided_in_this_method": false}, "notes_on_the_results": {"notes": ["No hyperfine field is given, since in our tests at Eu and Gd its contact part was 3 to 8 times the whole measured field.", "The remaining notes are on the crystal's structure and ground state.", "The magnetic order is undecided, since the lowest states are too close to rank with confidence."]}, "run_times": {"this_property": ["r²SCAN+rVV10 single point with electric field gradients (12 atoms, 128 k-points, spin-polarised): 1.7 min on 16 vCPUs (Intel Xeon)."]}}